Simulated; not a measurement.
{"formula": "Rb3LaCe2S6", "space_group": "C2/m", "property": "effective masses", "method": {"name": "r²SCAN+rVV10 without spin–orbit coupling or phonons, as the bare bands' conductivity masses, averaged over each edge's carriers at 300 K", "program": "The DFT code and BoltzTraP2 26.3.1", "known_error": "We have no test on magnets or on bands as narrow as its holes', whose masses depend strongly on the functional, and whose real carriers often hop as small polarons."}, "notes": ["A carrier's mass is the harmonic mean over directions.", "The distance to the next band is the least at one k-point, among the states within 0.1 eV of the edge.", "A density-of-states mass is that of one band with both spins which would hold as many carriers.", "The moments are held in their order, which a real crystal may have lost at 300 K. Another order, even of nearly the same energy, can halve or double a heavy mass.", "Values are capped at 50 mₑ. A heavier mass is only rough, and the interpolation's noise can make it far too light.", "Coordinates of k are in the reciprocal axes of the conventional cell.", "The remaining notes are on the crystal's structure and ground state.", "r²SCAN leaves the 4f electron of trivalent Ce at the Fermi level, which can make an insulator a metal. A partly filled 4f shell has several states in r²SCAN, and a calculation can end in one that is up to 0.1 eV per atom above the lowest.", "r²SCAN+rVV10 can choose the wrong magnetic order, or give one to a crystal that really has none."], "caution": "Some of these results are doubtful; see the notes after them.", "structure": {"cell": {"a": 7.379, "b": 12.782, "c": 7.983, "beta": 107.95}, "sites": [["Rb", "2a", 0, 0, 0], ["Rb", "4g", 0, 0.3335, 0], ["La", "2d", 0, 0.5, 0.5], ["Ce", "4h", 0, 0.1666, 0.5], ["S", "4i", 0.2306, 0, 0.6999], ["S", "8j", 0.2347, 0.3319, 0.6998]], "relaxed_in": "r²SCAN+rVV10", "starting_structure": "a calculated one from the Alexandria database"}, "values": {"electron_mass_mₑ": 2.2, "electron_masses_by_direction_mₑ": {"at 2° from the normal to the ab plane": 1.8, "at 2° from a": 2.5, "along b": 2.6}, "electron_density_of_states_mass_mₑ": 2.1, "effective_density_of_conduction_states_at_300_K_per_cm3": 7.7e+19, "conduction_bottom_at": "zone-boundary point k = (0, 1, 0)", "distance_to_the_next_conduction_band_of_its_spin_eV": 0.01, "distance_to_the_conduction_bottom_of_the_other_spin_eV": 0.1, "hole_mass_mₑ": "over 50", "hole_masses_by_direction_mₑ": {"along b": 42, "along a": 42, "normal to the ab plane": "over 50"}, "hole_density_of_states_mass_mₑ": 14, "effective_density_of_valence_states_at_300_K_per_cm3": 1.3e+21, "valence_top_at": "Γ", "distance_to_the_next_valence_band_of_its_spin_eV": 0.0, "distance_to_the_valence_top_of_the_other_spin_eV": 2.07}, "ground_state": {"method": "r²SCAN+rVV10", "program": "dft", "energy_above_hull_meV_per_atom": 0, "magnetic_order": "ferromagnetic", "kind_of_order_is_decided_in_this_method": false}, "notes_on_the_results": {"notes": ["Holes, whose edge lies at Γ: 42.0 mₑ along b, 42.5 along a and 1900 normal to the ab plane, with a harmonic mean of 63. Their density-of-states mass, that of one band with both spins which would hold as many carriers as all their valleys do, is 14.2 mₑ. At the edge's own wavevector, the next band of its spin lies 0.09 eV lower. Among the states within 0.1 eV of the edge, that vertical distance falls to zero. The other spin's edge lies about 2.07 eV lower.", "HSE06 puts the valence top at zone-boundary point k = (0, 0, 0.5), so the holes' masses may differ from these.", "The gap of these bands, 0.82 eV, is well under HSE06's, 2.99, so their edges may be other states than the real ones, or have other shapes.", "The conduction band may be cerium's 4f, which r²SCAN misplaces.", "The remaining notes are on the crystal's structure and ground state.", "The magnetic order is undecided, since the lowest states are too close to rank with confidence.", "The gap depends on the order: in r²SCAN+rVV10 and on the same k-points, another state, with opposed spins and no net moment, has a gap that is 0.09 eV wider.", "Beside the open 4f shell of trivalent Ce, the gap in r²SCAN+rVV10 usually opens at the 4f levels, and one of this size was typically a third of HSE06's in our tests."]}, "run_times": {"this_property": ["r²SCAN+rVV10 single point with band energies, 6 runs (12 atoms, 108 k-points, spin-polarised): from 32 s (bands at 1 k-point) to 2.4 min (bands at 320 k-points) on 16 vCPUs, summing to 9.0 min.", "BoltzTraP2, band interpolation and Boltzmann transport (12 atoms, 14 bands, 540 irreducible k-points): 14 s on 4 vCPUs (AMD EPYC).", "Together these used 2.4 vCPU-hours."]}}